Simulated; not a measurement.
{"formula": "HfO2", "space_group": "Pbca", "property": "dielectric response", "method": {"name": "r²SCAN perturbation theory, at 0 K", "program": "dft", "known_error": "In our tests against measurements, in r²SCAN, electronic permittivities under 5, in transition metals' compounds, were typically 10% off (4 crystals), and static ones under 20 were 4% off (85, mostly measured at room temperature)."}, "notes": ["The indices and the reflectance, at normal incidence, hold well below the gap and above the vibrations, and the polarisability is by Clausius and Mossotti's relation. A single permittivity is a mean over directions, and the single index and the reflectance follow from the mean electronic permittivity. The principal indices are listed lowest first, and the birefringence is their spread.", "Tensors have x along a and y in the plane of a and b, and a Born tensor is that of the atom at its site's listed position, with a row for each direction of the field. An element's sites are numbered in the structure's order.", "The listed frequencies are harmonic, at Γ and transverse, with each degenerate set given once. Stability away from Γ wasn't calculated.", "The values leave out spin–orbit coupling.", "The remaining notes are on the crystal's structure and ground state.", "A crystal with this formula and space group has been made, but this one began from another, predicted structure, and needn't have the same arrangement of atoms.", "The gap in r²SCAN is typically 20 to 30% too narrow, by our tests."], "caution": "Some of these results are doubtful; see the notes after them.", "structure": {"cell": {"a": 5.162, "b": 5.293, "c": 10.143}, "sites": [["Hf", "8c", 0.041, 0.1575, 0.138], ["O", "8c", 0.1716, 0.6642, 0.5329], ["O", "8c", 0.2471, 0.5878, 0.7761]], "relaxed_in": "r²SCAN", "starting_structure": "a calculated one from the Materials Project"}, "values": {"static_permittivity": 18.1, "electronic_permittivity": 4.56, "ionic_permittivity": 13.5, "refractive_index": 2.13, "principal_refractive_indices": [2.095, 2.142, 2.165], "birefringence": 0.07, "reflectance_below_the_gap": 0.131, "electronic_polarisability_Å3_per_formula_unit": 4.48, "static_permittivity_tensor": [[18.3, 0, 0], [0, 15.4, 0], [0, 0, 20.6]], "electronic_permittivity_tensor": [[4.59, 0, 0], [0, 4.39, 0], [0, 0, 4.69]], "born_charges_e": [{"site": "Hf", "mean": 5.17, "tensor": [[5.25, 0.36, -0.15], [0.33, 4.83, 0.03], [-0.29, 0.09, 5.41]]}, {"site": "O1", "mean": -2.6, "tensor": [[-2.54, -0.86, -1.09], [-0.89, -2.26, 0.01], [-0.89, 0.11, -3.0]]}, {"site": "O2", "mean": -2.57, "tensor": [[-2.71, 0.29, -0.13], [0.41, -2.57, -0.09], [-0.08, -0.03, -2.41]]}], "infrared_active_frequencies_cm-1": [104, 135, 167, 192, 222, 239, 244, 259, 269, 291, 298, 308, 347, 360, 375, 446, 473, 504, 510, 566, 603, 663, 731, 792], "permittivity_that_each_adds": [0.04, 0.02, 0.05, 0.0, 0.51, 0.01, 0.5, 0.13, 1.21, 3.71, 0.36, 1.8, 0.57, 2.56, 1.1, 0.04, 0.13, 0.23, 0.31, 0.01, 0.13, 0.0, 0.11, 0.01], "other_optical_frequencies_cm-1": [81, 102, 109, 112, 118, 121, 125, 131, 137, 141, 150, 187, 200, 207, 214, 244, 248, 260, 272, 293, 308, 336, 347, 366, 392, 394, 394, 426, 475, 509, 515, 533, 534, 540, 543, 558, 579, 585, 602, 620, 649, 659, 668, 768, 780], "highest_polar_longitudinal_frequency_cm-1": 797}, "measured": ["Measured on HfO2 (phase not stated): electronic permittivity 4 (from refractive index squared).", "Measured on HfO2 (phase not stated): electronic permittivity 4 (refractive index squared).", "Measured on HfO2 (monoclinic, P21/c): highest zone-centre phonon 774 cm⁻¹ (highest Raman-active mode, Raman spectroscopy).", "Measured on HfO2 (P21/c): highest zone-centre phonon 773 cm⁻¹ (Raman scattering).", "Measured on HfO2 (phase not stated): refractive index 1.95 (infrared).", "Measured on HfO2 (phase not stated): refractive index 2.08 (at 600 nm, 298 K).", "Measured on HfO2 (phase not stated): static permittivity 25 (gate dielectric).", "Measured on HfO2 (phase not stated): static permittivity 25 (298 K)."], "ground_state": {"method": "r²SCAN", "program": "dft", "energy_above_hull_meV_per_atom": 10, "magnetic_order": "none"}, "notes_on_the_results": {"notes": ["The k-mesh may be coarse for the vibrations. It wasn't refined further, since a small error in their forces would change the static permittivity by under 4%.", "Of the 13.5 that the ions add to the mean permittivity, 3.71 comes from the vibration at 291 cm⁻¹ (kinetic energy 89% O and 11% Hf), 2.56 from that at 360 cm⁻¹ (90% O and 10% Hf) and 1.80 from that at 308 cm⁻¹ (93% O). The lowest vibration that adds 0.1 or more is at 222 cm⁻¹ (87% O and 13% Hf), and adds 0.51. The polar vibrations' mean frequency, weighted by what each adds and taken over inverse squares, is 308 cm⁻¹.", "The lowest optical vibration's kinetic energy is 88% Hf and 12% O, and the highest one's 95% O.", "The structure's symmetry forbids piezoelectricity.", "The remaining notes are on the crystal's structure and ground state.", "The crystal lies 10 meV per atom above another structure of this formula, a measured one (COD 1528988) in space group P2_1/c."]}, "run_times": {"this_property": ["r²SCAN DFPT Γ-point phonons, permittivity and Born charges with their ground state (24 atoms, 36 k-points, further k-points of its own for the field's response): 1.9 min on 16 vCPUs (AMD EPYC)."]}}